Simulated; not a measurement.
{"series": "A free film of monoclinic (P2₁/c) ZrO2 with (101) faces, 8 layers of cations thick, at its crystal's own lattice, with n × (H2O taken up) on each face of the cell", "what_changes": "the number n", "about": "These values are gathered from the members' own records, and the series may have further members that aren't given here. A pair of members is compared in the methods that have both. The methods disagree on it if two put it in opposite orders, each by more than any stated margin, and it's otherwise too close to tell if one is within that margin. Signs are counted likewise. A percentage is null where the mean size is within the margin. Agreement between methods doesn't show that they're right.", "quantities": [{"quantity": "the mean surface energy of its two faces, against free H2O at 0 K, in J/m²", "methods_and_checks": ["Single points, in VASP unless another code is named, on r²SCAN+rVV10 structures that the learned potential PET-MAD searched, at 0 K with static nuclei. One-shot HSE06 is HSE06's energy and levels on r²SCAN+rVV10's orbitals, without self-consistency. r²SCAN+rVV10's adsorption energies of water, with no vibrations, against 10 heats measured on oxides' powders: 39% off on average (our mark is 25%), and 10 are too large in size; the changes between them are 59% off (mark 50%), and 26 of 33 go the right way. This missed our marks. r²SCAN+rVV10's adsorption energies of water and ammonia, with no vibrations, against 6 from thermal desorption off single faces of TiO2 and MgO: 24% off on average (our mark is 25%), and 5 are too large in size; the changes between them are 40% off (mark 50%), and 6 of 6 go the right way. This met our marks. r²SCAN+rVV10's surface energies with water, against 7 measured on powders: 62% off on average (our mark is 25%), and 0 are too large in size; the changes between them are 92% off (mark 50%), and 13 of 17 go the right way. This missed our marks. A search with twice the effort, from another seed, found a lower form, by over 0.02 J/m², in 3 of 34 films with an ending or moved ions that keep their phase. The largest gain was 0.09 J/m², or 8% of their mean surface energy. The records give the forms so found, but a film with no such start may have missed as much."], "members": [{"member": "n = 2", "r²SCAN+rVV10": 0.43, "r²SCAN": 0.303, "PBEsol": 0.278, "LDA": 0.225, "one-shot HSE06": 0.297}, {"member": "n = 3", "r²SCAN+rVV10": 0.065, "r²SCAN": -0.011, "PBEsol": -0.036, "LDA": -0.213, "one-shot HSE06": 0.042}], "agreement": {"margin": 0.02, "all methods": {"on_each_member's_sign": {"agree": 1, "disagree": 1}, "on_each_pair's_order": {"agree": 1, "disagree": 0}}, "r²SCAN against r²SCAN+rVV10": {"on_each_member's_sign": {"agree": 1, "disagree": 0, "too_close_to_tell": 1}, "on_each_pair's_order": {"agree": 1, "disagree": 0}, "mean_difference": -0.102, "mean_absolute_difference_as_percent_of_the_mean_size": 41.0, "mean_absolute_difference_in_changes_between_members_as_percent_of_their_mean_size": 14.0}, "PBEsol against r²SCAN+rVV10": {"on_each_member's_sign": {"agree": 1, "disagree": 1}, "on_each_pair's_order": {"agree": 1, "disagree": 0}, "mean_difference": -0.127, "mean_absolute_difference_as_percent_of_the_mean_size": 51.1, "mean_absolute_difference_in_changes_between_members_as_percent_of_their_mean_size": 14.0}, "LDA against r²SCAN+rVV10": {"on_each_member's_sign": {"agree": 1, "disagree": 1}, "on_each_pair's_order": {"agree": 1, "disagree": 0}, "mean_difference": -0.241, "mean_absolute_difference_as_percent_of_the_mean_size": 97.6, "mean_absolute_difference_in_changes_between_members_as_percent_of_their_mean_size": 20.0}, "one-shot HSE06 against r²SCAN+rVV10": {"on_each_member's_sign": {"agree": 2, "disagree": 0}, "on_each_pair's_order": {"agree": 1, "disagree": 0}, "mean_difference": -0.078, "mean_absolute_difference_as_percent_of_the_mean_size": 31.5, "mean_absolute_difference_in_changes_between_members_as_percent_of_their_mean_size": 30.1}}}, {"quantity": "the film's energy over the compound's usual crystal, against free H2O at 0 K, in meV per cation", "methods_and_checks": ["Single points, in VASP unless another code is named, on r²SCAN+rVV10 structures that the learned potential PET-MAD searched, at 0 K with static nuclei. One-shot HSE06 is HSE06's energy and levels on r²SCAN+rVV10's orbitals, without self-consistency. r²SCAN+rVV10's adsorption energies of water, with no vibrations, against 10 heats measured on oxides' powders: 39% off on average (our mark is 25%), and 10 are too large in size; the changes between them are 59% off (mark 50%), and 26 of 33 go the right way. This missed our marks. r²SCAN+rVV10's adsorption energies of water and ammonia, with no vibrations, against 6 from thermal desorption off single faces of TiO2 and MgO: 24% off on average (our mark is 25%), and 5 are too large in size; the changes between them are 40% off (mark 50%), and 6 of 6 go the right way. This met our marks. r²SCAN+rVV10's surface energies with water, against 7 measured on powders: 62% off on average (our mark is 25%), and 0 are too large in size; the changes between them are 92% off (mark 50%), and 13 of 17 go the right way. This missed our marks. A search with twice the effort, from another seed, found a lower form, by over 0.02 J/m², in 3 of 34 films with an ending or moved ions that keep their phase. The largest gain was 0.09 J/m², or 8% of their mean surface energy. The records give the forms so found, but a film with no such start may have missed as much."], "members": [{"member": "n = 2", "r²SCAN+rVV10": 139.2, "r²SCAN": 98.1, "PBEsol": 90.1, "LDA": 72.8, "one-shot HSE06": 96.1}, {"member": "n = 3", "r²SCAN+rVV10": 21.2, "r²SCAN": -3.7, "PBEsol": -11.8, "LDA": -68.9, "one-shot HSE06": 13.5}], "agreement": {"margin": 3.0, "all methods": {"on_each_member's_sign": {"agree": 1, "disagree": 1}, "on_each_pair's_order": {"agree": 1, "disagree": 0}}, "r²SCAN against r²SCAN+rVV10": {"on_each_member's_sign": {"agree": 1, "disagree": 1}, "on_each_pair's_order": {"agree": 1, "disagree": 0}, "mean_difference": -33.0, "mean_absolute_difference_as_percent_of_the_mean_size": 41.1, "mean_absolute_difference_in_changes_between_members_as_percent_of_their_mean_size": 13.7}, "PBEsol against r²SCAN+rVV10": {"on_each_member's_sign": {"agree": 1, "disagree": 1}, "on_each_pair's_order": {"agree": 1, "disagree": 0}, "mean_difference": -41.0, "mean_absolute_difference_as_percent_of_the_mean_size": 51.2, "mean_absolute_difference_in_changes_between_members_as_percent_of_their_mean_size": 13.6}, "LDA against r²SCAN+rVV10": {"on_each_member's_sign": {"agree": 1, "disagree": 1}, "on_each_pair's_order": {"agree": 1, "disagree": 0}, "mean_difference": -78.2, "mean_absolute_difference_as_percent_of_the_mean_size": 97.6, "mean_absolute_difference_in_changes_between_members_as_percent_of_their_mean_size": 20.1}, "one-shot HSE06 against r²SCAN+rVV10": {"on_each_member's_sign": {"agree": 2, "disagree": 0}, "on_each_pair's_order": {"agree": 1, "disagree": 0}, "mean_difference": -25.4, "mean_absolute_difference_as_percent_of_the_mean_size": 31.7, "mean_absolute_difference_in_changes_between_members_as_percent_of_their_mean_size": 30.0}}}, {"quantity": "the film's gap, in eV", "methods_and_checks": ["Single points, in VASP unless another code is named, on r²SCAN+rVV10 structures that the learned potential PET-MAD searched, at 0 K with static nuclei. One-shot HSE06 is HSE06's energy and levels on r²SCAN+rVV10's orbitals, without self-consistency. The crystals' ionisation energies in HSE06, one-shot or self-consistent, against 9 from photoemission on oxides and GaN: 7% off on average (our mark is 10%), and 3 are too large in size; the changes between them are 71% off (mark 50%), and 24 of 27 go the right way. This missed our marks. A search with twice the effort, from another seed, found a lower form, by over 0.02 J/m², in 3 of 34 films with an ending or moved ions that keep their phase. The largest gain was 0.09 J/m², or 8% of their mean surface energy. The records give the forms so found, but a film with no such start may have missed as much. With hydrogen on the faces, the levels depend on which of several nearly tied arrangements is lowest. In 33 of our first 94 watered films with several forms, those within 0.1 eV of each other differed by over 0.5 eV in the vacuum's step, and by up to 1.9 eV, or 30% of an ionisation energy. One-shot gaps are wider than self-consistent ones by 10% in TiO2, 32% in CeO2, and within 5% of them in our other compounds that had both."], "members": [{"member": "n = 2", "r²SCAN+rVV10": 4.52, "one-shot HSE06": 5.75}, {"member": "n = 3", "r²SCAN+rVV10": 4.53, "one-shot HSE06": 5.71}], "agreement": {"margin": 0.05, "one-shot HSE06 against r²SCAN+rVV10": {"on_each_member's_sign": {"agree": 2, "disagree": 0}, "on_each_pair's_order": {"agree": 0, "disagree": 0, "too_close_to_tell": 1}, "mean_difference": 1.21, "mean_absolute_difference_as_percent_of_the_mean_size": 26.6, "mean_absolute_difference_in_changes_between_members_as_percent_of_their_mean_size": null}}}, {"quantity": "the crystal's ionisation energy through the film's faces, as their mean, in eV", "methods_and_checks": ["Single points, in VASP unless another code is named, on r²SCAN+rVV10 structures that the learned potential PET-MAD searched, at 0 K with static nuclei. One-shot HSE06 is HSE06's energy and levels on r²SCAN+rVV10's orbitals, without self-consistency. The crystals' ionisation energies in HSE06, one-shot or self-consistent, against 9 from photoemission on oxides and GaN: 7% off on average (our mark is 10%), and 3 are too large in size; the changes between them are 71% off (mark 50%), and 24 of 27 go the right way. This missed our marks. A search with twice the effort, from another seed, found a lower form, by over 0.02 J/m², in 3 of 34 films with an ending or moved ions that keep their phase. The largest gain was 0.09 J/m², or 8% of their mean surface energy. The records give the forms so found, but a film with no such start may have missed as much. With hydrogen on the faces, the levels depend on which of several nearly tied arrangements is lowest. In 33 of our first 94 watered films with several forms, those within 0.1 eV of each other differed by over 0.5 eV in the vacuum's step, and by up to 1.9 eV, or 30% of an ionisation energy. One-shot gaps are wider than self-consistent ones by 10% in TiO2, 32% in CeO2, and within 5% of them in our other compounds that had both."], "members": [{"member": "n = 2", "r²SCAN+rVV10": 7.12, "one-shot HSE06": 7.86}, {"member": "n = 3", "r²SCAN+rVV10": 6.18, "one-shot HSE06": 6.91}], "agreement": {"margin": 0.05, "one-shot HSE06 against r²SCAN+rVV10": {"on_each_member's_sign": {"agree": 2, "disagree": 0}, "on_each_pair's_order": {"agree": 1, "disagree": 0}, "mean_difference": 0.735, "mean_absolute_difference_as_percent_of_the_mean_size": 11.1, "mean_absolute_difference_in_changes_between_members_as_percent_of_their_mean_size": 1.1}}}, {"quantity": "the energy of the change from the bare film, against free H2O at 0 K, in eV for each (H2O taken up)", "methods_and_checks": ["Single points, in VASP unless another code is named, on r²SCAN+rVV10 structures that the learned potential PET-MAD searched, at 0 K with static nuclei. One-shot HSE06 is HSE06's energy and levels on r²SCAN+rVV10's orbitals, without self-consistency. r²SCAN+rVV10's adsorption energies of water, with no vibrations, against 10 heats measured on oxides' powders: 39% off on average (our mark is 25%), and 10 are too large in size; the changes between them are 59% off (mark 50%), and 26 of 33 go the right way. This missed our marks. r²SCAN+rVV10's adsorption energies of water and ammonia, with no vibrations, against 6 from thermal desorption off single faces of TiO2 and MgO: 24% off on average (our mark is 25%), and 5 are too large in size; the changes between them are 40% off (mark 50%), and 6 of 6 go the right way. This met our marks. r²SCAN+rVV10's surface energies with water, against 7 measured on powders: 62% off on average (our mark is 25%), and 0 are too large in size; the changes between them are 92% off (mark 50%), and 13 of 17 go the right way. This missed our marks. A search with twice the effort, from another seed, found a lower form, by over 0.02 J/m², in 3 of 34 films with an ending or moved ions that keep their phase. The largest gain was 0.09 J/m², or 8% of their mean surface energy. The records give the forms so found, but a film with no such start may have missed as much."], "members": [{"member": "n = 2", "r²SCAN+rVV10": -1.943, "r²SCAN": -1.805, "PBEsol": -1.725, "LDA": -2.116, "one-shot HSE06": -1.655}, {"member": "n = 3", "r²SCAN+rVV10": -1.61, "r²SCAN": -1.475, "PBEsol": -1.422, "LDA": -1.789, "one-shot HSE06": -1.323}], "agreement": {"margin": 0.03, "all methods": {"on_each_member's_sign": {"agree": 2, "disagree": 0}, "on_each_pair's_order": {"agree": 1, "disagree": 0}}, "r²SCAN against r²SCAN+rVV10": {"on_each_member's_sign": {"agree": 2, "disagree": 0}, "on_each_pair's_order": {"agree": 1, "disagree": 0}, "mean_difference": 0.137, "mean_absolute_difference_as_percent_of_the_mean_size": 7.7, "mean_absolute_difference_in_changes_between_members_as_percent_of_their_mean_size": 0.9}, "PBEsol against r²SCAN+rVV10": {"on_each_member's_sign": {"agree": 2, "disagree": 0}, "on_each_pair's_order": {"agree": 1, "disagree": 0}, "mean_difference": 0.203, "mean_absolute_difference_as_percent_of_the_mean_size": 11.4, "mean_absolute_difference_in_changes_between_members_as_percent_of_their_mean_size": 9.0}, "LDA against r²SCAN+rVV10": {"on_each_member's_sign": {"agree": 2, "disagree": 0}, "on_each_pair's_order": {"agree": 1, "disagree": 0}, "mean_difference": -0.176, "mean_absolute_difference_as_percent_of_the_mean_size": 9.9, "mean_absolute_difference_in_changes_between_members_as_percent_of_their_mean_size": 1.8}, "one-shot HSE06 against r²SCAN+rVV10": {"on_each_member's_sign": {"agree": 2, "disagree": 0}, "on_each_pair's_order": {"agree": 1, "disagree": 0}, "mean_difference": 0.288, "mean_absolute_difference_as_percent_of_the_mean_size": 16.2, "mean_absolute_difference_in_changes_between_members_as_percent_of_their_mean_size": 0.3}}}, {"quantity": "the mean surface stress, in N/m", "methods_and_checks": ["Single points, in VASP unless another code is named, on r²SCAN+rVV10 structures that the learned potential PET-MAD searched, at 0 K with static nuclei. One-shot HSE06 is HSE06's energy and levels on r²SCAN+rVV10's orbitals, without self-consistency. It hasn't been checked against measurements. A search with twice the effort, from another seed, found a lower form, by over 0.02 J/m², in 3 of 34 films with an ending or moved ions that keep their phase. The largest gain was 0.09 J/m², or 8% of their mean surface energy. The records give the forms so found, but a film with no such start may have missed as much."], "members": [{"member": "n = 2", "r²SCAN+rVV10": 0.24}, {"member": "n = 3", "r²SCAN+rVV10": 0.21}]}]}